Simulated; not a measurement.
{"formula": "La2PdPt4Ga3", "space_group": "P-4m2", "property": "electric field gradients and quadrupole couplings", "method": {"name": "r²SCAN", "program": "our DFT code", "known_error": "In our tests on 74 crystals, 83 quadrupole couplings of various elements lay typically 10% from the measured ones, and within 25% four times in five, though small ones can be far off."}, "notes": ["The gradients are for atoms at rest. Vzz is the tensor's principal value of largest size. A coupling is the size of eQVzz/h, for the isotope's tabulated quadrupole moment Q (Stone, IAEA, INDC(NDS)-0833, 2021). A site's number counts its element's sites in the structure's order. The gradients are calculated with harder PAW data than usual, which can change the gradients at elements other than Pt by about a tenth.", "Spin–orbit coupling is left out, which can move the gradients at and beside Pt. In our tests it moved some heavy elements' by next to nothing, and Bi's in Bi₂Se₃ by over half."], "caution": "Some of these results are doubtful; see the notes after them.", "values": {"sites": {"La": {"Vzz_1e21_V_per_m2": -4.75, "asymmetry": 0.94, "isotope": "139La", "quadrupole_coupling_size_MHz": 23.6, "highest_NQR_line_MHz": 4.58}, "Pd": {"Vzz_1e21_V_per_m2": -1.55, "asymmetry": 0.0, "isotope": "105Pd", "quadrupole_coupling_size_MHz": 24.8, "highest_NQR_line_MHz": 7.44}, "Ga1": {"Vzz_1e21_V_per_m2": -3.88, "asymmetry": 0.0, "isotope": "69Ga", "quadrupole_coupling_size_MHz": 16.0, "highest_NQR_line_MHz": 8.01}, "Ga2": {"Vzz_1e21_V_per_m2": -5.14, "asymmetry": 0.03, "isotope": "69Ga", "quadrupole_coupling_size_MHz": 21.3, "highest_NQR_line_MHz": 10.6}}}, "structure": {"cell": {"a": 4.144, "c": 11.303}, "sites": [["La", "2g", 0, 0.5, 0.242], ["Pd", "1a", 0, 0, 0], ["Pt", "1c", 0.5, 0.5, 0.5], ["Pt", "1d", 0, 0, 0.5], ["Pt", "2g", 0, 0.5, 0.8477], ["Ga", "1b", 0.5, 0.5, 0], ["Ga", "2g", 0, 0.5, 0.6272]], "relaxed_in": "r²SCAN", "starting_structure": "a calculated one from the Alexandria database"}, "ground_state": {"method": "r²SCAN", "program": "our DFT code", "energy_above_hull_meV_per_atom": 37, "magnetic_order": "none"}, "notes_on_the_results": {"notes": ["At Pt1, a coarser mesh of k-points changes the gradient by 11%.", "By Löwdin's projections, Pt1's d orbitals hold 8.96 electrons, and dxy + dx²−y² − (dxz + dyz)/2 − dz² is −0.06, with z along the axis of Vzz; Pt2's d orbitals hold 8.97 electrons, and dxy + dx²−y² − (dxz + dyz)/2 − dz² is −0.06, with z along the axis of Vzz; Pt3's d orbitals hold 9.01 electrons, and dxy + dx²−y² − (dxz + dyz)/2 − dz² is +0.04, with z along the axis of Vzz. These counts move charge from anions to cations, so they compare only between sites with like neighbours, and to about 0.03 electron. A positive imbalance makes Vzz more positive, but uneven p orbitals, which aren't counted, often outweigh it.", "The gradient at Pd, Pt1, Pt2 and Pt3 is what is left of large parts that cancel. In our repeats of gradients over 0.3 × 10²¹ V/m² that passed our other checks, our DFT code's and VASP's sizes differed by over a quarter at 3 of 36 sites of Pd and 12 of 55 of Pt.", "At La, Pd, Ga1 and Ga2, a coarser mesh of k-points may change the gradient by up to a quarter, or by 0.04 × 10²¹ V/m² where it is small.", "Where the asymmetry is near 1, Vzz's sign and axis say little."]}, "run_times": {"this_property": ["Our DFT code, r²SCAN single point with electric field gradients (10 atoms, 1,960 k-points, 800 eV cutoff): 1.8 min on 16 vCPUs (AMD EPYC).", "Our DFT code, r²SCAN single point with electric field gradients (10 atoms, 968 k-points, 800 eV cutoff): 2.5 min on 4 vCPUs (AMD EPYC).", "Our DFT code, r²SCAN single point (10 atoms, 432 k-points): 52 s on 4 vCPUs (AMD EPYC).", "Together these used 42 vCPU-minutes."]}}